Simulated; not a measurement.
{"formula": "CdZn3Se4", "space_group": "Amm2", "property": "point defect", "of": {"defect": "Gd on Cd's site"}, "method": {"name": "HSE06 supercell at one k-point, with the atoms held where r²SCAN+rVV10 left them after a search in PBEsol, and corrected for its size, with the 4f electrons of Gd held in the core, as many as Gd³⁺ has", "program": "VASP 6.6.1, with our DFT code for the band gap and the permittivities, and pydefect 0.10.1 for the correction", "known_error": "This sort of defect wasn't checked systematically, but donors' levels deeper than 0.1 eV were 0.3 eV from measured ones on average, and anion vacancies' 0.5 eV; any level at which the 4f shell of Gd gains or loses an electron is missing, and so is any charge that needs one."}, "notes": ["Charges from +1 to −1 were calculated, in a supercell of 48 atoms whose images lie 10.8 Å apart. There, at one mean-value k-point, away from Γ, VASP relaxed twelve defect structures with PBEsol, and then, with r²SCAN+rVV10, the best at each charge that the defect held. A relaxation stops, often at its first step in the second functional, once it is predicted to gain under 4 meV more in the first or 8 meV in the second, and that gain is counted. One that runs out of steps may have up to 50 meV left. The size correction (after Kumagai and Oba) uses a static permittivity of 9.6 to 9.7 by axis.", "The 4f electrons of Gd are held in the core, so any band edge, level or trapping that they would bring is left out.", "Only the nearest neighbours are listed, so longer bonds may be left out.", "A shallow level's depth isn't the hybrid's own, since the model takes its mass and permittivity from the study in r²SCAN.", "The remaining notes are on the crystal's structure and ground state.", "The gap in r²SCAN+rVV10 is typically 20 to 30% too narrow, by our tests."], "caution": "The crystal's structure or ground state is in some doubt; see the notes after the results.", "structure": {"cell": {"a": 4.057, "b": 8.147, "c": 11.548}, "sites": [["Cd", "2a", 0, 0, 0], ["Zn", "2a", 0, 0, 0.4969], ["Zn", "4e", 0.5, 0.2486, 0.2477], ["Se", "2b", 0.5, 0, 0.3722], ["Se", "2b", 0.5, 0, 0.8606], ["Se", "4d", 0, 0.2381, 0.6284]], "relaxed_in": "r²SCAN+rVV10", "starting_structure": "a calculated one from the Materials Project"}, "values": {"host_band_gap_eV": 2.03, "stable_charges": [1, 0], "transition_levels": [{"charges": "+1/0", "above_valence_band_eV": 2.01, "below_conduction_band_eV": 0.02, "kind": "shallow donor"}]}, "ground_state": {"method": "r²SCAN+rVV10", "program": "our DFT code", "energy_above_hull_meV_per_atom": 19, "magnetic_order": "none"}, "notes_on_the_results": {"notes": ["VASP then ran HSE06 on two of the defect's structures and on the perfect cell, with the atoms held. Those are the states that were stable in r²SCAN or might become so, and the hybrid hasn't tested any other charge. The valence-band top is the perfect cell's highest level, moved by r²SCAN's step from its k-point to the true top, and the gap of 2.0 eV is HSE06's by our DFT code.", "As the Fermi level rises through the gap, the defect's charge goes from +1 to 0. (+1/0) is shallow: no deeper state of its electron was found, and a hydrogen-like model with a calculated band mass of 0.13 free-electron masses binds it by roughly 0.019 eV. No negative state was found to be stable in the gap.", "Counting from the valence-band top, the study from r²SCAN+rVV10's energies, in the same gap, has (+1/0) shallow, about 0.019 eV from the conduction-band bottom by a hydrogen-like model.", "At a charge of +1, it has 4 Se at 2.71 Å, where Cd had 4 Se at 2.59 Å.", "The remaining notes are on the crystal's structure and ground state.", "Another structure of this formula, one from the Materials Project in space group P-43m, lies 6 meV per atom below the crystal."]}, "run_times": {"this_property": ["Our DFT code, r²SCAN single point, 2 runs (8 atoms): 9 s (54 k-points) and 20 s (224 k-points) on 4 vCPUs (AMD EPYC).", "Our DFT code, r²SCAN single point with band energies, 2 runs (8 atoms, 54 k-points): 8 s (bands at 4 k-points) and 14 s (bands at 76 k-points) on 4 vCPUs (AMD EPYC).", "Our DFT code, HSE06 single point (8 atoms, 54 k-points): 24 s on 16 vCPUs (AMD EPYC).", "Our DFT code, r²SCAN single point with band energies (8 atoms, 96 k-points, bands at 4 k-points): 11 s on 4 vCPUs (Intel Xeon).", "Our DFT code, r²SCAN DFPT Γ-point phonons, permittivity and Born charges with their ground state (8 atoms, 80 k-points, 539-point k-mesh for the density and further k-points of its own for the field's response): 2.6 min on 16 vCPUs (Intel Xeon).", "pydefect, finite-size charge corrections, 12 runs: 2 to 3 s each on 4 vCPUs, summing to 26 s.", "Its runs, timed or not, include those on the perfect crystal, and the semilocal search for the defect's structures."]}}